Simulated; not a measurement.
{"formula": "PtAg15", "space_group": "P-6m2", "property": "relaxed structure and formation energy", "method": {"name": "r²SCAN", "program": "dft", "known_error": "On alloys and other crystals with few anions or none in our tests, it missed measured formation enthalpies by 0.05 eV per atom and volumes by 1.5% on average. Its competing phases and elements may have used any of our builds. Put on one zero, their energies agreed within 0.13 meV per atom in nine of ten, but about one magnetic run in fifty ended in another state."}, "notes": ["A learned potential took the relaxation's first steps, and DFT finished it. No distortion of lower symmetry was looked for, except any that an order of spins or orbitals brings, so the crystal may be unstable against one.", "The values with spin–orbit coupling rest on a further run, with no atom moved. All the others leave it out.", "The hull is built from a list of measured and predicted phases of these elements, in the same method. Most of those were relaxed by a learned potential and then loosely by DFT, which in a few left the potential's cell as it was.", "In our tests the cohesive energies of 22 transition metals missed by 0.4 eV per atom on average, and a compound carries its elements' errors in proportion.", "The states at the Fermi level are averaged over about 0.1 eV.", "A label such as Ag1 counts that element's sites, in the structure's order.", "The formation energy is relative to fcc Pt and fcc Ag.", "Our list of phases has no other structure of this formula, so none was compared."], "structure": {"cell": {"a": 5.776, "c": 9.49}, "sites": [["Pt", "1a", 0, 0, 0], ["Ag", "1b", 0, 0, 0.5], ["Ag", "2h", "1/3", "2/3", 0.252], ["Ag", "3j", 0.4994, 0.5006, 0], ["Ag", "3k", 0.5008, 0.4992, 0.5], ["Ag", "6n", 0.8343, 0.1657, 0.2479]], "relaxed_in": "r²SCAN", "before_relaxation": {"source": "a calculated one from the Alexandria database", "space_group": "P-6m2", "cell": {"a": 5.843, "c": 9.619}, "sites": [["Pt", "1a", 0, 0, 0], ["Ag", "1b", 0, 0, 0.5], ["Ag", "2h", "1/3", "2/3", 0.2527], ["Ag", "3j", 0.4993, 0.5007, 0], ["Ag", "3k", 0.5009, 0.4991, 0.5], ["Ag", "6n", 0.8343, 0.1657, 0.2478]]}}, "values": {"formation_energy_eV_per_atom": -0.006, "energy_above_hull_meV_per_atom": 7, "cohesive_energy_eV_per_atom": 3.05, "band_gap_eV": 0.0, "states_at_fermi_level_per_eV_per_atom": 0.28, "unenhanced_sommerfeld_coefficient_mJ_per_K2_per_mol_of_atoms": 0.66, "density_g_per_cm3": 10.98, "volume_Å3_per_atom": 17.14, "magnetic_order": "none", "formation_energy_with_spin_orbit_eV_per_atom": -0.002, "band_gap_with_spin_orbit_eV": 0.0, "states_at_fermi_level_with_spin_orbit_per_eV_per_atom": 0.29, "dimensions_of_bonding": 3, "is_polar": false, "nearest_neighbours_Å": {"Ag–Ag": 2.87, "Pt–Ag": 2.88}, "neighbours": {"Pt": "12 Ag (6 at 2.88 and 6 at 2.89 Å) [anticuboctahedron]", "Ag1": "12 Ag (6 at 2.89 and 6 at 2.91 Å) [anticuboctahedron]", "Ag2": "12 Ag (9 at 2.89 and 3 at 2.91 Å) [anticuboctahedron]", "Ag3": "10 Ag at 2.88 to 2.91 Å and 2 Pt at 2.89 Å [anticuboctahedron]", "Ag4": "12 Ag at 2.87 to 2.92 Å [anticuboctahedron]", "Ag5": "11 Ag at 2.87 to 2.92 Å and 1 Pt at 2.88 Å [anticuboctahedron]"}, "lowest_mixture_of_other_formulas": [{"formula": "PtAg7", "space_group": "Fm-3m", "share_of_atoms": 0.5, "formation_energy_eV_per_atom": -0.026, "structure_is_from": "Alexandria"}, {"formula": "Ag", "share_of_atoms": 0.5}], "energy_above_that_mixture_meV_per_atom": 7}, "notes_on_the_results": {"notes": ["The relaxed crystal is itself among the listed phases, one from Alexandria.", "No lower state came from starting with parallel spins."]}, "run_times": {"relaxation_and_ground_state": ["The learned potential PET-MAD, first guess at the structure, which DFT may not use (16 atoms): 13 s on 4 vCPUs (AMD EPYC).", "r²SCAN single point, 5 runs (16 atoms): from 20 s (48 k-points, spin-polarised) to 69 s (1,008 k-points) on 4 vCPUs, summing to 3.5 min.", "r²SCAN relaxation (16 atoms, 196 k-points, 5 steps): 40 s on 4 vCPUs (AMD EPYC).", "r²SCAN relaxation (16 atoms, 1,008 k-points, 4 steps): 41 s on 16 vCPUs (AMD EPYC).", "r²SCAN single point with band energies (16 atoms, 245 k-points, bands at 90 k-points): 74 s on 4 vCPUs (AMD EPYC).", "r²SCAN single point with density of states (16 atoms, 75 k-points, 600-point k-mesh for the density of states): 31 s on 4 vCPUs (Intel Xeon 6975P-C).", "r²SCAN+SOC single point with density of states (16 atoms, 75 k-points, 600-point k-mesh for the density of states): 3.0 min on 4 vCPUs (Intel Xeon Platinum 8375C).", "Together these used 47 vCPU-minutes."]}}